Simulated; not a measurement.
{"formula": "Li2Ta4O11", "space_group": "R-3c", "property": "Seebeck coefficient against doping and temperature", "of": {"carriers": "electrons"}, "method": {"name": "Boltzmann equation at a constant relaxation time, on r²SCAN's bands with spin–orbit coupling", "program": "The DFT code and BoltzTraP2 26.3.1", "known_error": "In our only tests with gaps over 1 eV in r²SCAN, on three oxides and TiCoSb, whose gaps reach 2.2 eV, it fell short of all 14 measured coefficients, typically by a third. Our checks add no k-points between the lines that a note describes, so a value can occasionally be off by several times what they show, above all where many bands cross near an edge, as in a supercell."}, "notes": ["Each mass is that of one parabolic band with as many electrons and the same conductivity or Seebeck coefficient.", "The values without an axis are for grains of all orientations side by side.", "While one sign of carrier conducts, the coefficient depends on how the relaxation time changes with energy, and not on its length. The second set of values has scattering in proportion to the density of states, which in doped crystals missed measurements by more, nearly always falling short, and sometimes had the wrong sign.", "The highest power factor is sought among the dopings of 10¹⁷ to 10²¹ per cm³ that give the coefficient the carriers' own sign, and leave the Fermi level within 0.5 eV of the gap.", "Doping only moves the Fermi level in the static crystal's bands, which is crude at 10²¹ per cm³. Phonon drag and polarons are left out, and whether the crystal can be so doped or so heated isn't calculated.", "The remaining notes are on the crystal's structure and ground state.", "In a wide-gap oxide of Ti, V, Nb, Ta, Mo or W, the gap in r²SCAN is typically 0 to 15% below the measured edge of absorption, by our tests.", "With spin–orbit coupling a gap in r²SCAN is usually too narrow, so it needn't be nearer the real one than the gap without."], "structure": {"cell": {"a": 6.219, "c": 36.579}, "sites": [["Li", "12c", 0, 0, 0.1476], ["Ta", "6b", 0, 0, 0], ["Ta", "18e", 0.3586, 0, 0.25], ["O", "12c", 0, 0, 0.0933], ["O", "18e", 0.756, 0, 0.25], ["O", "36f", 0.0575, 0.2872, 0.531]], "relaxed_in": "r²SCAN", "starting_structure": "a calculated one from the Materials Project"}, "values": {"net_doping_per_cm3": [1e+18, 1e+19, 1e+20, 1e+21], "seebeck_coefficient_microvolt_per_K": {"300 K": [-650, -452, -257, -82], "600 K": [-715, -516, -318, -121], "900 K": [-746, -548, -350, -151]}, "seebeck_coefficient_with_scattering_by_density_of_states_microvolt_per_K": {"300 K": [-597, -400, -208, -56], "600 K": [-679, -481, -284, -98], "900 K": [-720, -522, -324, -130]}, "seebeck_coefficient_by_axis_microvolt_per_K": {"a": {"300 K": [-650, -452, -258, -84], "600 K": [-716, -518, -320, -124], "900 K": [-749, -550, -352, -154]}, "c": {"300 K": [-649, -451, -257, -81], "600 K": [-712, -514, -316, -118], "900 K": [-744, -545, -347, -148]}}, "conductivity_over_relaxation_time_1e18_per_ohm_m_s": {"300 K": [0.019, 0.19, 1.9, 16], "600 K": [0.015, 0.15, 1.4, 12], "900 K": [0.011, 0.11, 1.1, 9.5]}, "conductivity_over_relaxation_time_by_axis_1e18_per_ohm_m_s": {"a": {"300 K": [0.016, 0.16, 1.5, 13], "600 K": [0.012, 0.12, 1.2, 10], "900 K": [0.0094, 0.094, 0.93, 8.0]}, "c": {"300 K": [0.026, 0.26, 2.5, 21], "600 K": [0.02, 0.2, 1.9, 16], "900 K": [0.015, 0.15, 1.5, 12]}}, "fermi_level_above_the_conduction_band_bottom_eV": {"300 K": [-0.13, -0.07, -0.01, 0.09], "600 K": [-0.32, -0.2, -0.08, 0.06], "900 K": [-0.53, -0.35, -0.17, 0.03]}, "conductivity_mass_in_electron_masses": {"300 K": [1.5, 1.5, 1.5, 1.8], "600 K": [1.9, 1.9, 1.9, 2.3], "900 K": [2.5, 2.5, 2.5, 3.0]}, "seebeck_mass_in_electron_masses": {"300 K": [3.4, 3.4, 3.3, 2.9], "600 K": [2.8, 2.8, 2.7, 2.3], "900 K": [2.4, 2.4, 2.3, 2.1]}, "highest_power_factor_over_relaxation_time_1e10_W_per_m_K2_s": {"300 K": 16, "600 K": 22, "900 K": 23}, "doping_at_that_power_factor_per_cm3": {"300 K": 3e+20, "600 K": 5e+20, "900 K": 6e+20}, "seebeck_coefficient_at_that_power_factor_microvolt_per_K": {"300 K": -160, "600 K": -187, "900 K": -194}, "gap_of_these_bands_eV": 3.85}, "ground_state": {"method": "r²SCAN", "program": "dft", "energy_above_hull_meV_per_atom": 31, "magnetic_order": "none"}, "notes_on_the_results": {"notes": ["The bands have a gap of 3.85 eV, against a gap of 3.97 eV without spin–orbit coupling.", "The sums count the calculated bands' states within 1.2 eV of the band edges, with BoltzTraP2's limit on the Fermi function's argument (fd._FD_XMAX) set to 60. For the second set, our script finds the mean squared velocity at each energy in bins of 0.005 meV, on up to eight randomly shifted k-meshes.", "BoltzTraP2 interpolated the bands from 869 k-points that symmetry leaves distinct, and misses further points near the edges by about 1 meV. The crystal's lattice planes lie up to 12.2 Å apart, so each k-point near a band edge was put on a line of 16 across the zone, at right angles to those planes. As a check, the sums were repeated with lines of half as many, and with a Fourier series that is smoother from one line to the next, each time with other random shifts. That changes the given tables of Seebeck coefficients and conductivities by 1% or less, with a coefficient's size taken as at least 86 μV/K and at most 500."]}, "run_times": {"this_property": ["r²SCAN+SOC single point with band energies, 3 runs (34 atoms, 32 k-points): from 25 s (bands at 14 k-points) to 89 s (bands at 88 k-points) on 16 vCPUs (AMD EPYC), summing to 2.4 min.", "r²SCAN+SOC single point with band energies, 5 runs (34 atoms, 32 k-points): from 2.0 min (bands at 157 k-points) to 5.3 min (bands at 158 k-points) on 16 vCPUs (Intel Xeon), summing to 19 min.", "BoltzTraP2, band interpolation and Boltzmann transport, 3 runs (34 atoms, 30 bands): from 39 s (441 irreducible k-points) to 50 s (869 irreducible k-points) on 4 vCPUs (AMD EPYC), summing to 2.2 min.", "Together these used 5.9 vCPU-hours."]}}